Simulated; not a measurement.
{"material": "amorphous Hf₃₉Zr₃₆La₂₅ oxide", "nominal_atomic_percent": {"Hf": 13.57, "La": 8.7, "O": 65.22, "Zr": 12.52}, "how_its_cells_were_made": "The learned potential PET-MAD-S 1.6 cooled 6 melts of about 101 atoms (starting temperature 4400 to 4500 K) at 96 to 99 K/ps, with its pressure corrected to DFT's, to 45% of their starting temperature, and then to 300 K in a few ps. VASP, in r²SCAN+rVV10 without spin, then relaxed each glass's atoms and volume at 0 K. Springs kept the hot anions from pairing. So fast a quench leaves more disorder than a real glass has, and the composition may really crystallise or unmix.", "cell": "Number 4 of 6. One cell's values scatter about the glass's.", "atoms_in_the_cell": {"Hf": 14, "La": 8, "O": 64, "Zr": 12}, "structure": {"method": "A learned potential's quench, last relaxed in r²SCAN+rVV10 by our DFT code.", "cubic_cell_side_angstrom": 10.89, "positions_angstrom": {"Hf": [[2.1, 1.71, 4.77], [6.74, 0.32, 4.11], [10.57, 9.69, 6.32], [1.95, 9.12, 3.85], [4.76, 2.56, 2.3], [2.24, 8.67, 10.76], [7.45, 4.87, 9.4], [7.41, 0.23, 0.51], [10.04, 9.73, 9.85], [7.88, 3.29, 1.51], [0.39, 3.26, 2.48], [10.21, 2.08, 10.61], [1.86, 6.99, 7.43], [5.37, 5.72, 7.03]], "La": [[1.93, 0.9, 8.06], [10.72, 6.39, 3.87], [4.25, 9.3, 6.28], [3.39, 4.18, 10.02], [0.11, 5.81, 10.69], [5.46, 7.95, 9.69], [7.5, 4.31, 4.91], [5.19, 1.99, 6.71]], "O": [[0.51, 3.11, 4.58], [2.42, 10.73, 10.4], [6.63, 8.05, 0.84], [8.42, 3.14, 9.91], [6.28, 10.31, 9.93], [9.08, 0.42, 6.73], [7.21, 5.01, 0.62], [5.13, 4.14, 5.95], [7.15, 6.37, 7.97], [8.12, 6.44, 3.27], [3.97, 4.24, 1.37], [1.04, 5.71, 6.01], [2.4, 0.18, 3.46], [5.09, 1.52, 3.99], [1.32, 9.49, 1.81], [8.83, 1.46, 1.27], [9.57, 3.14, 6.36], [0.04, 0.21, 0.34], [6.32, 2.08, 0.74], [9.95, 3.82, 0.9], [3.87, 1.21, 1.06], [10.05, 6.94, 1.59], [7.58, 1.96, 5.07], [6.85, 1.17, 8.07], [0.15, 1.17, 2.8], [4.8, 6.83, 2.48], [3.3, 0.71, 6.06], [6.47, 3.6, 2.88], [6.28, 10.7, 2.08], [6.04, 8.67, 7.64], [7.24, 3.76, 7.63], [8.63, 8.81, 6.26], [1.11, 5.06, 2.27], [2.03, 2.87, 6.73], [8.86, 9.6, 0.88], [1.78, 8.96, 5.92], [10.66, 8.99, 4.04], [9.02, 6.23, 5.75], [9.23, 3.37, 3.29], [4.17, 9.12, 0.56], [6.69, 9.06, 3.87], [1.71, 5.31, 8.61], [0.19, 10.28, 8.22], [4.05, 10.52, 8.35], [8.68, 6.43, 10.09], [0.0, 7.87, 7.36], [9.93, 5.21, 8.29], [5.28, 5.25, 9.18], [3.97, 2.17, 9.12], [2.85, 8.06, 8.98], [8.8, 0.1, 3.73], [2.04, 7.16, 3.48], [8.88, 0.6, 9.63], [6.23, 6.53, 5.43], [10.82, 2.47, 8.72], [1.21, 2.52, 0.6], [8.59, 8.83, 8.83], [2.53, 6.64, 0.45], [3.97, 9.09, 3.87], [3.77, 6.83, 6.8], [2.59, 2.65, 2.99], [0.48, 0.59, 5.53], [0.34, 8.18, 10.27], [6.2, 10.67, 5.95]], "Zr": [[9.1, 6.96, 7.74], [9.68, 1.73, 4.81], [8.58, 2.21, 7.97], [7.41, 10.15, 7.66], [0.45, 4.09, 7.01], [10.12, 10.27, 2.32], [3.1, 5.92, 2.22], [8.1, 6.8, 1.22], [5.25, 8.76, 2.33], [1.95, 0.72, 1.47], [4.46, 0.43, 10.08], [7.67, 7.65, 4.85]]}}, "density": {"method": "The volume that VASP's r²SCAN+rVV10 gave after the learned potential's quench.", "known_error": "It was 4% from the measured density (root mean square) in 45 oxide glasses and dense films.", "g_per_cm3": 7.37}, "thermal_conductivity": {"method": "Calculated by the harmonic theory of Allen and Feldman, in r²SCAN+rVV10 without spin, by our plane-wave PAW DFT code. That relaxed the cell's atoms again at its volume, to 0.003 eV/Å, and found its force constants by perturbation theory, at 500 eV and Γ. They were interpolated to 4×4×4 wavevectors, with the long-ranged forces of the Born charges. A mode's diffusivity sums its couplings to the others by the heat flux, and we gave that sum's delta function a Gaussian's standard deviation of 1.1 meV, which is four spacings of the lower half of the modes. The modes have Bose–Einstein statistics, and the structure is frozen at every temperature. Anharmonicity, the long free paths of sound waves, any electrons' heat and a film's interfaces are left out.", "known_error": "It usually reads low, and it failed its check on films. For about 55 bulk oxide glasses at room temperature, it gave a median 0.8 of the measured value, and 0.65 to 1.1 for eight in ten. About a quarter of those were measured as diffusivities, which we multiplied by our own heat capacities. For 19 oxide and nitride films the median was 0.8 too, but that range was 0.5 to 1.6, and it predicted the changes between one laboratory's films no better than assuming none. In–Zn and In–Ga–Zn oxides read 0.45 to 0.75, and no oxide of Hf or Zr could be checked. Other temperatures are nearly unchecked, and the cold values can be much lower still, as Si₃N₄'s was at 100 K.", "at_300_k_w_per_m_k": 0.832, "along_x_y_and_z_at_300_k_w_per_m_k": [0.843, 0.825, 0.827], "by_temperature_w_per_m_k": {"100 K": 0.425, "150 K": 0.582, "200 K": 0.696, "250 K": 0.776, "300 K": 0.832, "400 K": 0.9, "500 K": 0.937, "600 K": 0.959}}, "dielectric_response": {"method": "Perturbation theory in r²SCAN+rVV10 by our DFT code, on a shifted 2×2×2 mesh, with the ions' part from the harmonic modes at Γ. One soft mode can dominate that part in a cell.", "known_error": "These weren't themselves checked against measurements. In 356 oxide cells both constants were a median 2% above those of a method in VASP, whose static constant erred by about 25% against measured oxides. That one was 1.6 to 1.8 times too high for five of nine films with much La or Zr, and only 0.4 to 0.6 of the four highest measured constants, those of Nb₂O₅, SrTa₂O₆, LaLuO₃ and a bismuth borate.", "electronic_dielectric_constant": 4.5, "static_dielectric_constant": 25.9, "mean_born_charges_e": {"Hf": 4.98, "La": 4.28, "O": -2.57, "Zr": 5.02}}, "run_times": ["r²SCAN+rVV10 relaxation, perturbation theory with a field and Allen–Feldman sums in our DFT code (98 atoms): 727 s on 16 vCPUs (AMD EPYC)."]}